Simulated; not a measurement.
{"film": "amorphous SiOₓ with x = 1.75", "gas": "HCl", "bond": "Si–O", "reaction": "Si–O + HCl → Si–Cl + H–O", "method": "Plane-wave PAW DFT in VASP 6.6.1, at Γ, in fixed periodic cells with one molecule and no spin. The learned potential PET-MAD, with D3(BJ), proposed paths from each bond's roomiest sides, chose the bonds that DFT repeats, and chose the optimiser's steps. r²SCAN+rVV10 converged every minimum and saddle on its own forces at 400 eV, and relaxed down both sides of each saddle. Vibrations, and the energies that an outcome or a doubt quotes, are also at those settings. The other energies are single points at those structures, at 600 eV and with harder PAW datasets for most non-metals, in r²SCAN+rVV10, r²SCAN, rev-vdW-DF2 and PBE0-D3(BJ), of which the last three may prefer other structures. The top and the products were also tried as a triplet and with opposed spins, in r²SCAN+rVV10.", "cells": "The film is modelled by 5 periodic cells, with no surface, which were chosen from 12 for a low energy and a wide gap. Each was built from chosen groups, with no dangling bond, by Wooten, Winer and Weaire's bond switching on our own rough springs, at a chosen 2.2 g/cm³, so its chemistry is assumed, and a deposited film has more defects. The learned potential PET-MAD-S 1.6 then relaxed each, with or without a brief anneal, and kept whichever of 30 or more local disturbances lowered it, and r²SCAN+rVV10 relaxed it to zero stress. This record uses 3 of them, with their atoms relaxed again in VASP.", "atoms_in_a_cell": {"Si": 40, "O": 70}, "check_against_measurements": "These reactions missed our check against the literature, which is thin, and covers only H₂O and H₂ at Si–O, Ge–O, Si–Si and Si–N. With zero-point energies, r²SCAN+rVV10's lowest energies of reaction were 0.5 to 1.6 eV under four measured enthalpies, in silica, a sodium silicate and amorphous silicon, with one sign right. That mean error of 1.1 eV, or 530% of their size, misses both our first mark of 35% and the looser 0.3 eV that replaced it. Looking afterwards, we found each measured value between our lowest and typical ones, so these quickly made cells' most strained bonds are probably weaker than those that such measurements see. Only two of three measured orders were right, as H₂ came out harder to free from silicon than from its nitride. Two barriers met their mark of 25% on average, which says little: H₂'s release from silicon was 36% too high, and SiO₂'s typical barrier for H₂O matched a value that a model only extrapolates from the growth of cracks.", "known_errors": "In 14 such reactions of small molecules, all four functionals put the top too low against CCSD(T), by 0.16 to 0.23 eV on average (12 to 18%). So their agreement doesn't bound the error, and a rate may be 10³ to 10⁴ times too high at 25 °C, though tunnelling would raise the true one. Their energies of reaction were 0.03 to 0.05 eV off (4 to 8%). At 26 bonds in films, none of them a sulphide or selenide, our second DFT code agreed in r²SCAN+rVV10 to about 0.01 eV (1 to 2%). So did a 2×2×2 mesh, but for In₂O₃ and silicon's Si–Si, where it was 0.05 to 0.08 eV higher (3 to 13%). The search can miss the molecule's lowest pose near a bond, which leaves a barrier too low. The rest is by the learned potential. In a cell twice as wide, tops moved by 0.05 eV on average (3%) and products by 0.08 eV (13%), mostly down. The choice of random bonds leaves a typical value unsure by about 0.2 eV (11% of a top, and 27% of an energy of reaction), and a lowest value depends on these cells' few most strained bonds. In eight cases of silicon's compounds with no metal, a search with twice the effort moved no lowest or median top or energy of reaction by over 0.07 eV (7% of their mean size).", "definitions": "The molecule H–Y splits across one of the film's bonds M–X, to give M–Y and X–H. Here M is Si, X is O, and Y is the molecule's Cl. Energies over the free gas include the strain of making room in a cell of fixed volume, which a surface would spare, and which can outweigh the bonds' own energies in a dense film or for a large molecule. The molecule reacts alone, inside the film. A second molecule, a surface, a charge or a radical can lower the barrier greatly. Other reactions, as where H goes to an atom that isn't bonded to M, weren't searched, and may be easier or end lower. These products too may lie lower once they have moved further apart. The top is the path's highest saddle, and the barrier counts from the lowest minimum found before it, which is usually the intact molecule near the bond or bound to M. Its way through the film to that minimum isn't included, and may be the slower step. The potential also proposed other forms of the molecule and of the products near the path's two ends, and the ways between those and the path weren't followed. The energy of reaction is that of the products' lowest form found. Where the film relaxed lower once the gas was taken away, energies count from that. Rates are for one bond, by harmonic transition-state theory, with no tunnelling or back reaction. Only the molecule, M, X and X's own H vibrate, none more softly than 60 cm⁻¹. A prefactor goes with the barrier as given, and so holds the zero-point term. The rate at 1 bar is the rate once there times the chance that a molecule is there, in equilibrium with an ideal gas, and free energies have each gas at 1 bar. The film needn't last at these temperatures.", "search": "The cells have 420 such bonds. The potential searched 24 at random, and 24 more whose tops or products were their cell's lowest in a quicker look at the rest. At the random ones it found a saddle at 20 and products that didn't last at 4. Those counts aren't DFT's.", "summary_eV": {"the lowest top over the free gas": {"r²SCAN+rVV10": 0.25, "r²SCAN": 0.53, "rev-vdW-DF2": 0.27, "PBE0-D3(BJ)": 0.28}, "the barrier at the bond with the lowest top": {"r²SCAN+rVV10": 0.59, "r²SCAN": 0.58, "rev-vdW-DF2": 0.5, "PBE0-D3(BJ)": 0.58}, "the lowest energy of reaction": {"r²SCAN+rVV10": -0.36, "r²SCAN": -0.07, "rev-vdW-DF2": -0.16, "PBE0-D3(BJ)": -0.33}, "a typical top over the free gas": {"r²SCAN+rVV10": 1.72, "r²SCAN": 2.01, "rev-vdW-DF2": 1.72, "PBE0-D3(BJ)": 1.78, "note": "It's over 3 bonds."}, "a typical barrier": {"r²SCAN+rVV10": 1.62, "r²SCAN": 1.63, "rev-vdW-DF2": 1.5, "PBE0-D3(BJ)": 1.65, "note": "It's over 3 bonds."}, "a typical energy of reaction": {"r²SCAN+rVV10": 1.0, "r²SCAN": 1.29, "rev-vdW-DF2": 1.04, "PBE0-D3(BJ)": 1.04, "note": "It's over 3 bonds."}}, "methods_agree_on": {"the sign of the lowest energy of reaction": true, "the sign of a typical energy of reaction": true, "the order of the bonds' tops": true, "the order of their energies of reaction": false}, "bonds": [{"cell": 1, "atoms_M_and_X": [24, 51], "chosen_for": "a low top", "outcome": "The path has one saddle. The barrier counts from another minimum of the molecule's, which lies 0.16 eV under the path's start. With the rest of the film held, the reacting atoms have no unstable vibration at the top, so their softest stands in for it, and any rate is rougher.", "over_the_free_gas_and_the_bare_film_eV": {"before the top": {"r²SCAN+rVV10": -0.49, "r²SCAN": -0.22, "rev-vdW-DF2": -0.43, "PBE0-D3(BJ)": -0.46}, "top": {"r²SCAN+rVV10": 0.79, "r²SCAN": 1.1, "rev-vdW-DF2": 0.76, "PBE0-D3(BJ)": 0.88}, "products": {"r²SCAN+rVV10": -0.12, "r²SCAN": 0.19, "rev-vdW-DF2": -0.09, "PBE0-D3(BJ)": -0.05}}, "barrier_eV": {"r²SCAN+rVV10": 1.29, "r²SCAN": 1.32, "rev-vdW-DF2": 1.19, "PBE0-D3(BJ)": 1.34}, "r²SCAN+rVV10": {"zero-point_energies_to_add_eV": {"before the top": 0.05, "top": 0.05, "products": 0.14}, "bare_film": {"M's_neighbours_Å": "O 1.61, O 1.64, O 1.65, Si 2.32", "X's_neighbours_Å": "Si 1.62, Si 1.65", "angles_at_X_from_M_degrees": [146], "distances_Å": {"M–X": 1.65}, "Bader_charges": {"M": 2.42, "X": -1.64}, "gap_at_Γ_eV": {"r²SCAN+rVV10": 5.02, "PBE0-D3(BJ)": 6.75}}, "before the top": {"distances_Å": {"M–X": 1.65, "M–Y": 6.4, "Y–H": 1.29, "X–H": 4.87}, "Bader_charges": {"M": 2.36, "X": -1.64, "Y": -0.35, "H": 0.34}, "Y's_neighbours_Å": "H 1.29", "gap_at_Γ_eV": {"r²SCAN+rVV10": 5.02, "PBE0-D3(BJ)": 6.75}}, "top": {"distances_Å": {"M–X": 1.93, "M–Y": 2.61, "Y–H": 1.73, "X–H": 1.07}, "Bader_charges": {"M": 2.32, "X": -1.55, "Y": -0.68, "H": 0.62}, "gap_at_Γ_eV": {"r²SCAN+rVV10": 4.95, "PBE0-D3(BJ)": 6.63}}, "products": {"distances_Å": {"M–X": 3.17, "M–Y": 2.12, "Y–H": 2.04, "X–H": 0.97}, "Bader_charges": {"M": 2.19, "X": -1.48, "Y": -0.75, "H": 0.66}, "Y's_neighbours_Å": "Si 2.12", "gap_at_Γ_eV": {"r²SCAN+rVV10": 5.41, "PBE0-D3(BJ)": 7.11}}, "atoms_about_M_at_the_top_Å": "Si(M) 0.00 0.00 0.00; O -0.08 0.02 -1.60; O -0.09 1.54 0.58; O(X) 1.07 -1.52 0.53; H(H) 1.96 -0.93 0.45; Si -2.04 -0.73 0.90; Cl(Y) 2.54 0.61 -0.08; Si 0.25 2.07 2.07; Si 1.40 -3.15 0.24; O 0.74 -3.57 -1.17; O 2.99 -3.28 0.04; O 0.95 -4.08 1.48", "rates": {"25 °C": {"log10_prefactor_per_s": 11.9, "log10_rate_once_there_per_s": -9.9, "log10_rate_at_1_bar_per_s": -9.9, "its_range_over_the_methods": [-14.1, -8.6], "free_energy_of_reaction_eV": 0.45}, "400 °C": {"log10_prefactor_per_s": 11.7, "log10_rate_once_there_per_s": 2.1, "log10_rate_at_1_bar_per_s": -1.1, "its_range_over_the_methods": [-3.4, -0.8], "free_energy_of_reaction_eV": 1.02}, "900 °C": {"log10_prefactor_per_s": 11.6, "log10_rate_once_there_per_s": 6.1, "log10_rate_at_1_bar_per_s": 1.7, "its_range_over_the_methods": [0.4, 1.8], "free_energy_of_reaction_eV": 1.74}}}}, {"cell": 2, "atoms_M_and_X": [18, 102], "chosen_for": "low products", "outcome": "The path has one saddle. With the rest of the film held, the reacting atoms have no unstable vibration at the top, so their softest stands in for it, and any rate is rougher.", "over_the_free_gas_and_the_bare_film_eV": {"before the top": {"r²SCAN+rVV10": 0.62, "r²SCAN": 0.94, "rev-vdW-DF2": 0.73, "PBE0-D3(BJ)": 0.68}, "top": {"r²SCAN+rVV10": 1.11, "r²SCAN": 1.42, "rev-vdW-DF2": 1.2, "PBE0-D3(BJ)": 1.18}, "products": {"r²SCAN+rVV10": -0.36, "r²SCAN": -0.07, "rev-vdW-DF2": -0.16, "PBE0-D3(BJ)": -0.33}}, "barrier_eV": {"r²SCAN+rVV10": 0.49, "r²SCAN": 0.49, "rev-vdW-DF2": 0.47, "PBE0-D3(BJ)": 0.51}, "r²SCAN+rVV10": {"zero-point_energies_to_add_eV": {"before the top": 0.08, "top": 0.07, "products": 0.14}, "bare_film": {"M's_neighbours_Å": "O 1.62, O 1.62, O 1.64, Si 2.30", "X's_neighbours_Å": "Si 1.63, Si 1.64", "angles_at_X_from_M_degrees": [139], "distances_Å": {"M–X": 1.64}, "Bader_charges": {"M": 2.63, "X": -1.63}, "gap_at_Γ_eV": {"r²SCAN+rVV10": 4.66, "PBE0-D3(BJ)": 6.37}}, "before the top": {"distances_Å": {"M–X": 1.65, "M–Y": 3.16, "Y–H": 1.28, "X–H": 2.31}, "Bader_charges": {"M": 2.53, "X": -1.64, "Y": -0.3, "H": 0.32}, "Y's_neighbours_Å": "H 1.28", "gap_at_Γ_eV": {"r²SCAN+rVV10": 4.65, "PBE0-D3(BJ)": 6.37}}, "top": {"distances_Å": {"M–X": 1.88, "M–Y": 2.66, "Y–H": 1.68, "X–H": 1.07}, "Bader_charges": {"M": 2.21, "X": -1.53, "Y": -0.67, "H": 0.61}, "gap_at_Γ_eV": {"r²SCAN+rVV10": 4.69, "PBE0-D3(BJ)": 6.4}}, "products": {"distances_Å": {"M–X": 3.52, "M–Y": 2.05, "Y–H": 2.61, "X–H": 0.96}, "Bader_charges": {"M": 2.15, "X": -1.47, "Y": -0.76, "H": 0.66}, "Y's_neighbours_Å": "Si 2.05", "gap_at_Γ_eV": {"r²SCAN+rVV10": 4.76, "PBE0-D3(BJ)": 6.47}}, "atoms_about_M_at_the_top_Å": "Si(M) 0.00 0.00 0.00; O -1.53 -0.40 0.36; O -0.12 0.58 -1.52; O(X) 0.54 -1.62 0.80; H(H) 1.32 -1.76 0.09; Si 0.63 1.90 1.13; Cl(Y) 2.34 -0.87 -0.92; Si 1.20 -2.11 2.27; O 2.25 1.81 -2.16; O 1.09 -0.91 3.34; O 2.74 -2.37 1.91; O 0.44 -3.42 2.77; O 4.56 1.04 -1.04; O 4.42 -2.85 -0.12", "rates": {"25 °C": {"log10_prefactor_per_s": 12.5, "log10_rate_once_there_per_s": 4.3, "log10_rate_at_1_bar_per_s": -14.8, "its_range_over_the_methods": [-20.1, -14.8], "free_energy_of_reaction_eV": 0.21}, "400 °C": {"log10_prefactor_per_s": 12.4, "log10_rate_once_there_per_s": 8.8, "log10_rate_at_1_bar_per_s": -3.9, "its_range_over_the_methods": [-6.3, -3.9], "free_energy_of_reaction_eV": 0.77}, "900 °C": {"log10_prefactor_per_s": 12.3, "log10_rate_once_there_per_s": 10.2, "log10_rate_at_1_bar_per_s": -0.1, "its_range_over_the_methods": [-1.4, -0.1], "free_energy_of_reaction_eV": 1.48}}}}, {"cell": 3, "atoms_M_and_X": [3, 49], "chosen_for": "a low top", "outcome": "The path has one saddle. The barrier counts from another minimum of the molecule's, which lies 0.05 eV under the path's start. With the rest of the film held, the reacting atoms have no unstable vibration at the top, so their softest stands in for it, and any rate is rougher.", "over_the_free_gas_and_the_bare_film_eV": {"before the top": {"r²SCAN+rVV10": -0.33, "r²SCAN": -0.05, "rev-vdW-DF2": -0.23, "PBE0-D3(BJ)": -0.3}, "top": {"r²SCAN+rVV10": 0.25, "r²SCAN": 0.53, "rev-vdW-DF2": 0.27, "PBE0-D3(BJ)": 0.28}, "products": {"r²SCAN+rVV10": -0.24, "r²SCAN": 0.01, "rev-vdW-DF2": -0.21, "PBE0-D3(BJ)": -0.25}}, "barrier_eV": {"r²SCAN+rVV10": 0.59, "r²SCAN": 0.58, "rev-vdW-DF2": 0.5, "PBE0-D3(BJ)": 0.58}, "r²SCAN+rVV10": {"zero-point_energies_to_add_eV": {"before the top": 0.06, "top": 0.12, "products": 0.15}, "bare_film": {"M's_neighbours_Å": "O 1.62, O 1.63, O 1.65, Si 2.37", "X's_neighbours_Å": "Si 1.64, Si 1.65", "angles_at_X_from_M_degrees": [135], "distances_Å": {"M–X": 1.65}, "Bader_charges": {"M": 2.45, "X": -1.64}, "gap_at_Γ_eV": {"r²SCAN+rVV10": 4.81, "PBE0-D3(BJ)": 6.54}}, "before the top": {"distances_Å": {"M–X": 1.65, "M–Y": 3.61, "Y–H": 1.3, "X–H": 2.9}, "Bader_charges": {"M": 2.44, "X": -1.64, "Y": -0.38, "H": 0.37}, "Y's_neighbours_Å": "H 1.30", "gap_at_Γ_eV": {"r²SCAN+rVV10": 4.82, "PBE0-D3(BJ)": 6.55}}, "top": {"distances_Å": {"M–X": 2.18, "M–Y": 2.26, "Y–H": 2.19, "X–H": 0.98}, "Bader_charges": {"M": 2.28, "X": -1.47, "Y": -0.73, "H": 0.65}, "gap_at_Γ_eV": {"r²SCAN+rVV10": 4.86, "PBE0-D3(BJ)": 6.59}}, "products": {"distances_Å": {"M–X": 3.1, "M–Y": 2.06, "Y–H": 3.22, "X–H": 0.97}, "Bader_charges": {"M": 2.26, "X": -1.49, "Y": -0.74, "H": 0.68}, "Y's_neighbours_Å": "Si 2.06", "gap_at_Γ_eV": {"r²SCAN+rVV10": 4.88, "PBE0-D3(BJ)": 6.6}}, "atoms_about_M_at_the_top_Å": "Si(M) 0.00 0.00 0.00; O 0.94 1.10 -0.79; O 1.05 -0.43 1.20; O(X) -0.08 -0.77 -2.04; Cl(Y) -1.13 -1.95 0.15; Si -1.89 1.13 0.81; H(H) -0.72 -1.50 -1.96; Si 0.90 -0.76 -3.41; O 2.39 -0.42 -2.95; O 0.50 0.45 -4.39; O 0.72 -2.20 -4.09", "rates": {"25 °C": {"log10_prefactor_per_s": 11.1, "log10_rate_once_there_per_s": 1.2, "log10_rate_at_1_bar_per_s": -1.1, "its_range_over_the_methods": [-5.8, -1.1], "free_energy_of_reaction_eV": 0.33}, "400 °C": {"log10_prefactor_per_s": 11.7, "log10_rate_once_there_per_s": 7.3, "log10_rate_at_1_bar_per_s": 2.4, "its_range_over_the_methods": [0.3, 2.4], "free_energy_of_reaction_eV": 0.9}, "900 °C": {"log10_prefactor_per_s": 11.9, "log10_rate_once_there_per_s": 9.4, "log10_rate_at_1_bar_per_s": 3.7, "its_range_over_the_methods": [2.5, 3.7], "free_energy_of_reaction_eV": 1.63}}}}, {"cell": 3, "atoms_M_and_X": [25, 67], "chosen_for": "being typical", "outcome": "The path has one saddle. With the rest of the film held, the reacting atoms have no unstable vibration at the top, so their softest stands in for it, and any rate is rougher.", "over_the_free_gas_and_the_bare_film_eV": {"before the top": {"r²SCAN+rVV10": -0.23, "r²SCAN": 0.04, "rev-vdW-DF2": -0.14, "PBE0-D3(BJ)": -0.22}, "top": {"r²SCAN+rVV10": 1.61, "r²SCAN": 1.89, "rev-vdW-DF2": 1.62, "PBE0-D3(BJ)": 1.66}, "products": {"r²SCAN+rVV10": 1.15, "r²SCAN": 1.44, "rev-vdW-DF2": 1.18, "PBE0-D3(BJ)": 1.18}}, "barrier_eV": {"r²SCAN+rVV10": 1.84, "r²SCAN": 1.86, "rev-vdW-DF2": 1.76, "PBE0-D3(BJ)": 1.88}, "r²SCAN+rVV10": {"zero-point_energies_to_add_eV": {"before the top": 0.04, "top": 0.09, "products": 0.12}, "bare_film": {"M's_neighbours_Å": "O 1.59, O 1.62, O 1.62, O 1.62", "X's_neighbours_Å": "Si 1.61, Si 1.62", "angles_at_X_from_M_degrees": [127], "distances_Å": {"M–X": 1.62}, "Bader_charges": {"M": 3.26, "X": -1.63}, "gap_at_Γ_eV": {"r²SCAN+rVV10": 4.81, "PBE0-D3(BJ)": 6.54}}, "before the top": {"distances_Å": {"M–X": 1.63, "M–Y": 4.43, "Y–H": 1.29, "X–H": 1.97}, "Bader_charges": {"M": 3.26, "X": -1.63, "Y": -0.34, "H": 0.34}, "Y's_neighbours_Å": "H 1.29", "gap_at_Γ_eV": {"r²SCAN+rVV10": 4.8, "PBE0-D3(BJ)": 6.53}}, "top": {"distances_Å": {"M–X": 1.82, "M–Y": 2.46, "Y–H": 1.81, "X–H": 1.03}, "Bader_charges": {"M": 3.19, "X": -1.54, "Y": -0.7, "H": 0.64}, "gap_at_Γ_eV": {"r²SCAN+rVV10": 4.88, "PBE0-D3(BJ)": 6.6}}, "products": {"distances_Å": {"M–X": 2.7, "M–Y": 2.03, "Y–H": 3.39, "X–H": 0.97}, "Bader_charges": {"M": 3.19, "X": -1.5, "Y": -0.75, "H": 0.69}, "Y's_neighbours_Å": "Si 2.03", "gap_at_Γ_eV": {"r²SCAN+rVV10": 4.9, "PBE0-D3(BJ)": 6.63}}, "atoms_about_M_at_the_top_Å": "Si(M) 0.00 0.00 0.00; O 1.35 0.60 0.65; O 0.06 -1.63 -0.08; O -0.95 0.52 1.25; O(X) -1.38 0.24 -1.16; H(H) -0.83 0.34 -2.03; Cl(Y) 0.96 0.57 -2.20; Si 2.90 0.14 0.61; Si -0.22 -2.67 -1.28; Si -2.61 1.36 -0.94; O -1.80 2.75 -0.86; O -1.78 -2.46 -1.74; O 0.75 -2.33 -2.53; O -3.37 1.00 0.41; O -3.57 1.16 -2.18", "rates": {"25 °C": {"log10_prefactor_per_s": 10.8, "log10_rate_once_there_per_s": -20.3, "log10_rate_at_1_bar_per_s": -23.5, "its_range_over_the_methods": [-28.3, -23.5], "free_energy_of_reaction_eV": 1.71}, "400 °C": {"log10_prefactor_per_s": 11.0, "log10_rate_once_there_per_s": -2.8, "log10_rate_at_1_bar_per_s": -7.7, "its_range_over_the_methods": [-9.8, -7.7], "free_energy_of_reaction_eV": 2.28}, "900 °C": {"log10_prefactor_per_s": 11.0, "log10_rate_once_there_per_s": 3.1, "log10_rate_at_1_bar_per_s": -2.2, "its_range_over_the_methods": [-3.4, -2.2], "free_energy_of_reaction_eV": 3.0}}}}, {"cell": 3, "atoms_M_and_X": [34, 57], "chosen_for": "being typical", "outcome": "The path has one saddle. The barrier counts from another minimum of the molecule's, which lies 0.06 eV under the path's start. That minimum was found close by in another search, which may not be among these runs. With the rest of the film held, the reacting atoms have no unstable vibration at the top, so their softest stands in for it, and any rate is rougher. The products' lowest form is 0.31 eV under the path's own end.", "over_the_free_gas_and_the_bare_film_eV": {"before the top": {"r²SCAN+rVV10": -0.33, "r²SCAN": -0.05, "rev-vdW-DF2": -0.23, "PBE0-D3(BJ)": -0.3}, "top": {"r²SCAN+rVV10": 1.45, "r²SCAN": 1.75, "rev-vdW-DF2": 1.43, "PBE0-D3(BJ)": 1.51}, "products": {"r²SCAN+rVV10": 0.88, "r²SCAN": 1.18, "rev-vdW-DF2": 0.89, "PBE0-D3(BJ)": 0.93}}, "barrier_eV": {"r²SCAN+rVV10": 1.78, "r²SCAN": 1.79, "rev-vdW-DF2": 1.66, "PBE0-D3(BJ)": 1.81}, "r²SCAN+rVV10": {"zero-point_energies_to_add_eV": {"before the top": 0.06, "top": 0.09, "products": 0.15}, "bare_film": {"M's_neighbours_Å": "O 1.62, O 1.63, O 1.63, O 1.64", "X's_neighbours_Å": "Si 1.62, Si 1.63", "angles_at_X_from_M_degrees": [137], "distances_Å": {"M–X": 1.63}, "Bader_charges": {"M": 3.26, "X": -1.63}, "gap_at_Γ_eV": {"r²SCAN+rVV10": 4.81, "PBE0-D3(BJ)": 6.54}}, "before the top": {"distances_Å": {"M–X": 1.62, "M–Y": 4.03, "Y–H": 1.3, "X–H": 3.25}, "Bader_charges": {"M": 3.26, "X": -1.63, "Y": -0.38, "H": 0.37}, "Y's_neighbours_Å": "H 1.30", "gap_at_Γ_eV": {"r²SCAN+rVV10": 4.82, "PBE0-D3(BJ)": 6.55}}, "top": {"distances_Å": {"M–X": 1.85, "M–Y": 2.43, "Y–H": 1.83, "X–H": 1.03}, "Bader_charges": {"M": 3.2, "X": -1.54, "Y": -0.7, "H": 0.65}, "gap_at_Γ_eV": {"r²SCAN+rVV10": 4.8, "PBE0-D3(BJ)": 6.53}}, "products": {"distances_Å": {"M–X": 3.24, "M–Y": 2.07, "Y–H": 2.29, "X–H": 0.97}, "Bader_charges": {"M": 3.18, "X": -1.46, "Y": -0.75, "H": 0.65}, "Y's_neighbours_Å": "Si 2.07", "gap_at_Γ_eV": {"r²SCAN+rVV10": 4.78, "PBE0-D3(BJ)": 6.51}}, "atoms_about_M_at_the_top_Å": "Si(M) 0.00 0.00 0.00; O 0.24 1.56 -0.38; O 0.83 -0.58 1.28; O 0.76 -0.86 -1.22; O(X) -1.69 -0.40 -0.65; H(H) -2.17 -0.17 0.23; Cl(Y) -1.54 0.55 1.80; Si -2.58 -0.10 -2.07; O -0.27 3.18 1.69; O -1.69 -0.68 -3.26; O -2.77 1.49 -2.20; O -3.98 -0.88 -1.90; O -4.08 -0.82 1.75", "rates": {"25 °C": {"log10_prefactor_per_s": 11.6, "log10_rate_once_there_per_s": -18.5, "log10_rate_at_1_bar_per_s": -20.8, "its_range_over_the_methods": [-25.9, -20.5], "free_energy_of_reaction_eV": 1.47}, "400 °C": {"log10_prefactor_per_s": 11.7, "log10_rate_once_there_per_s": -1.6, "log10_rate_at_1_bar_per_s": -6.5, "its_range_over_the_methods": [-8.8, -6.4], "free_energy_of_reaction_eV": 2.04}, "900 °C": {"log10_prefactor_per_s": 11.8, "log10_rate_once_there_per_s": 4.1, "log10_rate_at_1_bar_per_s": -1.6, "its_range_over_the_methods": [-2.8, -1.5], "free_energy_of_reaction_eV": 2.78}}}}, {"cell": 3, "atoms_M_and_X": [39, 63], "chosen_for": "being typical", "outcome": "The path has one saddle. With the rest of the film held, the reacting atoms have no unstable vibration at the top, so their softest stands in for it, and any rate is rougher.", "over_the_free_gas_and_the_bare_film_eV": {"before the top": {"r²SCAN+rVV10": 0.86, "r²SCAN": 1.16, "rev-vdW-DF2": 1.03, "PBE0-D3(BJ)": 0.9}, "top": {"r²SCAN+rVV10": 2.11, "r²SCAN": 2.41, "rev-vdW-DF2": 2.1, "PBE0-D3(BJ)": 2.17}, "products": {"r²SCAN+rVV10": 0.98, "r²SCAN": 1.26, "rev-vdW-DF2": 1.04, "PBE0-D3(BJ)": 1.01}}, "barrier_eV": {"r²SCAN+rVV10": 1.25, "r²SCAN": 1.24, "rev-vdW-DF2": 1.07, "PBE0-D3(BJ)": 1.27}, "r²SCAN+rVV10": {"zero-point_energies_to_add_eV": {"before the top": 0.08, "top": 0.05, "products": 0.15}, "bare_film": {"M's_neighbours_Å": "O 1.62, O 1.63, O 1.63, Si 2.35", "X's_neighbours_Å": "Si 1.61, Si 1.62", "angles_at_X_from_M_degrees": [156], "distances_Å": {"M–X": 1.62}, "Bader_charges": {"M": 2.52, "X": -1.63}, "gap_at_Γ_eV": {"r²SCAN+rVV10": 4.81, "PBE0-D3(BJ)": 6.54}}, "before the top": {"distances_Å": {"M–X": 1.62, "M–Y": 3.53, "Y–H": 1.28, "X–H": 2.52}, "Bader_charges": {"M": 2.39, "X": -1.63, "Y": -0.32, "H": 0.32}, "Y's_neighbours_Å": "H 1.28", "gap_at_Γ_eV": {"r²SCAN+rVV10": 4.88, "PBE0-D3(BJ)": 6.63}}, "top": {"distances_Å": {"M–X": 1.92, "M–Y": 2.63, "Y–H": 1.6, "X–H": 1.09}, "Bader_charges": {"M": 2.22, "X": -1.53, "Y": -0.64, "H": 0.58}, "gap_at_Γ_eV": {"r²SCAN+rVV10": 4.57, "PBE0-D3(BJ)": 6.23}}, "products": {"distances_Å": {"M–X": 3.11, "M–Y": 2.06, "Y–H": 2.75, "X–H": 0.97}, "Bader_charges": {"M": 2.26, "X": -1.48, "Y": -0.75, "H": 0.66}, "Y's_neighbours_Å": "Si 2.06", "gap_at_Γ_eV": {"r²SCAN+rVV10": 4.75, "PBE0-D3(BJ)": 6.49}}, "atoms_about_M_at_the_top_Å": "Si(M) 0.00 0.00 0.00; O 0.03 0.44 -1.58; O -1.27 -1.04 -0.02; O(X) 0.90 -0.97 1.40; H(H) 1.83 -0.67 0.90; Si 0.21 1.81 1.46; Cl(Y) 2.59 -0.16 -0.41; Si -2.12 -1.58 -1.32; O 1.80 1.88 1.80; Si 1.46 -1.96 2.61; O 2.12 -3.13 -0.56; O 2.58 2.77 -0.60; O 2.16 1.44 -2.83; O 1.58 -3.45 1.99; O 0.49 -1.83 3.85; O 2.98 -1.48 2.93; O 4.40 1.74 1.00; O 3.92 -1.90 -2.16", "rates": {"25 °C": {"log10_prefactor_per_s": 12.9, "log10_rate_once_there_per_s": -8.1, "log10_rate_at_1_bar_per_s": -31.5, "its_range_over_the_methods": [-36.5, -31.4], "free_energy_of_reaction_eV": 1.58}, "400 °C": {"log10_prefactor_per_s": 12.6, "log10_rate_once_there_per_s": 3.3, "log10_rate_at_1_bar_per_s": -11.3, "its_range_over_the_methods": [-13.5, -11.3], "free_energy_of_reaction_eV": 2.17}, "900 °C": {"log10_prefactor_per_s": 12.5, "log10_rate_once_there_per_s": 7.1, "log10_rate_at_1_bar_per_s": -4.3, "its_range_over_the_methods": [-5.6, -4.3], "free_energy_of_reaction_eV": 2.93}}}}], "run_times": ["r²SCAN+rVV10 relaxation of the film alone, in VASP, 3 runs (110 atoms): 232 to 290 s each on 16 vCPUs (AMD EPYC, Intel Xeon).", "a search for the reaction's paths with the learned potential PET-MAD and D3(BJ), 3 runs (112 atoms): 6,321 to 7,125 s each on 8 vCPUs (AMD EPYC).", "r²SCAN+rVV10 search for the saddle and its two sides, in VASP, with the learned potential PET-MAD choosing the steps, 6 runs (112 atoms): 1,374 to 5,061 s each on 16 vCPUs (AMD EPYC).", "r²SCAN+rVV10 relaxation of the products, in VASP, with the learned potential PET-MAD choosing the steps, 6 runs (112 atoms): 143 to 408 s each on 16 vCPUs (AMD EPYC, Intel Xeon).", "single points in r²SCAN+rVV10, then rev-vdW-DF2, then r²SCAN, then PBE0-D3(BJ), in VASP, 21 runs (2 to 112 atoms): 176 to 1,933 s each on 16 vCPUs (AMD EPYC, Intel Xeon).", "r²SCAN+rVV10 vibrations of the reacting atoms, by finite differences, in VASP, 24 runs (110 to 112 atoms): 604 to 1,900 s each on 16 vCPUs (AMD EPYC, Intel Xeon).", "r²SCAN+rVV10 single points with no spin, opposed spins and as a triplet, in VASP, 12 runs (112 atoms): 413 to 1,700 s each on 16 vCPUs (AMD EPYC, Intel Xeon).", "r²SCAN+rVV10 relaxation of the film once the gas is taken out, in VASP, with the learned potential PET-MAD choosing the steps, 6 runs (110 atoms): 221 to 438 s each on 16 vCPUs (AMD EPYC, Intel Xeon).", "r²SCAN+rVV10 relaxation and vibrations of the free gas, in VASP (2 atoms): 303 s on 16 vCPUs (Intel Xeon)."]}